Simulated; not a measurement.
{"formula": "Ru9Al3B8", "space_group": "P-62m", "property": "optical response and colour of a metal", "method": {"name": "r²SCAN", "program": "dft", "known_error": "In our tests on 21 metals, its reflectance near 633 nm missed the measured one by 4 percentage points in the median, but by 19 to 28 in copper, TiN and AuAl₂, and in an earlier test by 38 in VN."}, "notes": ["The spectrum is that of independent particles, without local fields or spin–orbit coupling. The free electrons' damping isn't calculated, but taken as 0.1 eV. The transitions between bands are smeared by 0.1 eV, and their lifetimes, which would smooth peaks and dips, are left out.", "A reflectance is a flat surface's at normal incidence, and the colour is that of its mirror reflection in daylight. They and ε are means over polarisations. The film is free-standing and has that mean ε, and the sunlight is AM1.5G. The sphere is far smaller than the wavelength, and a value for a range is a mean over photon energy.", "The lowest plasmon is taken as the first energy at which ε₁ rises through zero with an ε₂ under 2, or under 5 if that zero is sharp."], "caution": "Some of these results are doubtful; see the notes after them.", "structure": {"cell": {"a": 9.117, "c": 2.919}, "sites": [["Ru", "3f", 0.1846, 0, 0], ["Ru", "6k", 0.1896, 0.7236, 0.5], ["Al", "3f", 0.4528, 0, 0], ["B", "2c", "1/3", "2/3", 0], ["B", "3f", 0.7174, 0, 0], ["B", "3g", 0.8278, 0, 0.5]], "relaxed_in": "r²SCAN", "starting_structure": "a calculated one from the Open Quantum Materials Database"}, "values": {"unscreened_plasma_energy_of_free_electrons_eV": 3.25, "least_unscreened_plasma_energy_over_polarisations_eV": 1.48, "polarisation_of_plasmon_and_onset": "along c", "lowest_plasmon_eV": null, "interband_onset_eV": null, "reflectance_percent": {"450 nm": 48, "550 nm": 47, "633 nm": 47, "650 nm": 47}, "permittivity_at_633_nm": {"ε1": 10, "ε2": 17}, "interband_ε2": {"0.5 eV": 9.0, "0.75 eV": 8.5, "1 eV": 15, "1.25 eV": 24, "1.5 eV": 22, "2 eV": 17, "3 eV": 16, "5 eV": 12}, "colour_CIELAB": {"L*": 74, "a*": 0, "b*": -1, "C*": 1}, "sunlight_absorbed_by_an_opaque_piece_percent": 50, "daylight_through_a_10_nm_film_percent": 24, "width_of_hyperbolic_range_eV": 0.56, "absorption_of_a_small_sphere_in_water_um2_per_um3": {"400 to 700 nm": 9.8, "700 to 1350 nm": 5.0}, "mean_interband_ε2_from_800_to_2500_nm": 16}, "ground_state": {"method": "r²SCAN", "program": "dft", "energy_above_hull_meV_per_atom": 30, "magnetic_order": "none"}, "notes_on_the_results": {"notes": ["The free electrons' plasma energy is 3.25 eV (1.5 across c and 5.2 along c). The plasmon is given for light polarised along c, where the crystal conducts best. That polarisation's ε₁ first rises through zero at 1.15 eV, but with an ε₂ of 7.5 that is too damped to count as a plasmon. That polarisation has no plasmon up to 24 eV.", "Up to 8 eV, the mean ε₂ of the transitions between bands has a local peak of 24 at 1.3 eV. For light polarised along c, the ε₂ of the transitions between bands is already over 1 at 0.3 eV, the lowest energy that is looked at, so no onset is given.", "At 633 nm, depending on the polarisation, it reflects 49% across c and 41% along c, a contrast of 8 points.", "Between 0.5 and 5 eV, a small sphere of it in water absorbs with its most prominent peak at 1.07 eV, where its cross-section for each volume is 6.6 μm² per μm³ and ε is −3.6 + 6.7i for the polarisation that absorbs most. By 5 eV that cross-section has risen further, to 35. The sphere's plasmon needs ε₁ near −3.5 and a small ε₂.", "From 0.45 eV to 1.01 eV the crystal is hyperbolic: ε₁ is negative for one polarisation and positive for another, and in both larger in size than ε₂. The loss matters least at 0.80 eV, where ε is 31 + 12i across c and −25 + 8.0i along c. Its lower end is set by the positive ε₁, and just beyond it ε is 16 + 16i across c. Its upper end is set by the negative ε₁, and just beyond it ε is −6.4 + 6.5i along c.", "Its free electrons move almost only along one direction. Such a metal often opens a gap by a Peierls distortion, which needs a larger cell or less symmetry than the relaxation allows."]}, "run_times": {"this_property": ["r²SCAN single point with independent-particle optics (20 atoms, 375 k-points, 207 bands, k·p interpolation between the k-points): 3.3 min on 4 vCPUs (AMD EPYC)."]}}